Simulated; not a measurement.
{"formula": "LiZnAlF6", "space_group": "P-31c", "property": "band gap under pressure", "method": {"name": "r²SCAN, from cells of slightly less and more volume with the shape and atoms relaxed, at 0 K", "program": "dft", "known_error": "In our tests of r²SCAN on nine mostly stiff crystals without moments, the gap's dE/d ln V was on average 1.0 eV from the measured one and its dE/dP 7 meV per GPa, though a soft crystal's error per GPa can be many times that."}, "notes": ["The remaining notes are on the crystal's structure and ground state.", "The gap of a halide in r²SCAN is typically 25 to 35% too narrow, by our tests."], "structure": {"cell": {"a": 5.014, "c": 8.732}, "sites": [["Li", "2b", 0, 0, 0], ["Zn", "2c", "1/3", "2/3", 0.25], ["Al", "2d", "2/3", "1/3", 0.25], ["F", "12i", 0.0325, 0.367, 0.6343]], "relaxed_in": "r²SCAN", "starting_structure": "a calculated one from the Alexandria database"}, "values": {"gap_slope_with_pressure_meV_per_GPa": 43.5, "gap_slope_with_log_volume_eV": -2.37, "least_direct_gap_slope_with_log_volume_eV": -2.37, "hydrostatic_bulk_modulus_GPa": 54.4}, "ground_state": {"method": "r²SCAN", "program": "dft", "energy_above_hull_meV_per_atom": 45, "band_gap_eV": 6.68, "magnetic_order": "none"}, "notes_on_the_results": {"notes": ["With 2% less and more volume (steps of 0.02 in ln V), and the shape and atoms relaxed, the pressure changes by +1.15 and −1.03 GPa, which is a bulk modulus of 54.4 GPa. Each 1% of volume changes a by 0.20% and c by 0.61%.", "The r²SCAN gap changes by +48 meV when squeezed and by −47 meV when stretched, so dE/d ln V is −2.37 eV and dE/dP is 43.5 meV per GPa.", "The gap stays direct, so the least direct gap has nearly the same slope.", "The remaining notes are on the crystal's structure and ground state.", "The crystal lies 45 meV per atom above another structure of this formula, one built by analogy with a form of LiMgAlF₆, in space group P321."]}, "run_times": {"this_property": ["r²SCAN relaxation in a fixed cell, 5 runs (18 atoms, 320 k-points): from 9 s (1 step) to 23 s (4 steps) on 16 vCPUs (Intel Xeon), summing to 70 s.", "r²SCAN single point with band energies, 3 runs (18 atoms, 75 k-points, bands at 24 k-points): 8 to 14 s each on 4 vCPUs (Intel Xeon), summing to 30 s.", "Together these used 21 vCPU-minutes."]}}